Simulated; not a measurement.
{"formula": "K2RuO4", "space_group": "Pnma", "property": "orbital make-up of the electronic states", "method": {"name": "r²SCAN, with Löwdin's projections of the states", "program": "our DFT code", "known_error": "In our tests on 61 crystals, our DFT code and VASP agreed within 0.05 eV on a centre and 1 point on a share nine times in ten, but another choice of orbitals often changes a share by 10 to 60% of itself, and typically moves a centre by 0.1 eV, or by 0.3 for an early metal's d and 0.7 for a metal's p."}, "notes": ["Our DFT code projects the states on free atoms' orbitals, made orthogonal by Löwdin's method, and our own script averages over energy, so counts and shares are approximate.", "A shell's centre is the mean energy of the middle 80% of its filled states, over all its element's atoms, and its marks are the means around their 10% and 90% points. Its count includes its share of the bonds, so a formally empty shell has one too.", "What a shell has below the lowest energy that is counted, as in the 2s bands of N, O and F, is left out, so its count can be short.", "Energies are from the valence-band top, and states are counted down to −12 eV, or −17 for K 3p. A shell may have gaps between its marks, so its centre is a mean and needn't be a level. Weight in a distant band can pull a mark far out, and the centre too.", "The shares of the highest filled and the lowest empty state are means over any states that are degenerate with them. Those within 0.3 eV can differ, since a flatter band nearby can outweigh that state.", "The rest of the states lies in shells that aren't named, such as most elements' outer s, or in no orbital, as between the atoms. Most metals' empty p shells aren't projected on, so their neighbours' counts and shares take in part of that weight.", "The remaining notes are on the crystal's structure and ground state.", "r²SCAN can choose the wrong magnetic order, or give one to a crystal that really has none."], "caution": "The crystal's structure or ground state is in some doubt; see the notes after the results.", "structure": {"cell": {"a": 7.75, "b": 6.07, "c": 10.66}, "sites": [["K", "4c", 0, 0.25, 0.2065], ["K", "4c", 0.1525, 0.25, 0.5677], ["Ru", "4c", 0.2117, 0.25, 0.9202], ["O", "4c", 0.3173, 0.25, 0.069], ["O", "4c", 0.4861, 0.25, 0.5644], ["O", "8d", 0.212, 0.5129, 0.3408]], "relaxed_in": "r²SCAN", "starting_structure": "a calculated one from the Materials Project"}, "values": {"filled_shells": {"K 3p": {"electrons_per_atom": 6.0, "centre_eV": -13.18, "lower_mark_eV": -13.5, "upper_mark_eV": -12.8}, "Ru 4d": {"electrons_per_atom": 5.4, "centre_eV": -5.78, "lower_mark_eV": -6.6, "upper_mark_eV": -1.3}, "O 2p": {"electrons_per_atom": 4.8, "centre_eV": -3.73, "lower_mark_eV": -6.3, "upper_mark_eV": -1.8}}, "shares_within_0.3_eV_of_the_valence_band_top_percent": {"O 2p": 58, "Ru 4d": 38, "the rest": 4}, "shares_within_0.3_eV_of_the_conduction_band_bottom_percent": {"Ru 4d": 48, "O 2p": 47, "the rest": 5}, "shares_of_the_highest_filled_state_percent": {"O 2p": 59, "Ru 4d": 37, "the rest": 3}, "shares_of_the_lowest_empty_state_percent": {"Ru 4d": 48, "O 2p": 46, "the rest": 6}}, "ground_state": {"method": "r²SCAN", "program": "our DFT code", "energy_above_hull_meV_per_atom": 33, "magnetic_order": "antiferromagnetic"}, "notes_on_the_results": {"notes": ["The highest energy at which K 3p holds most of the states is −12.71 eV, and the next band begins 6.00 eV above that.", "The remaining notes are on the crystal's structure and ground state.", "The crystal lies 33 meV per atom above another structure of this formula, one built by analogy with a form of Na₂RuO₄, in space group P2_1/c.", "Without a U, the gap in r²SCAN of a compound with moments on an open d shell can be several times too narrow.", "The ground state leaves out spin–orbit coupling, which is strong on Ru, and can change or remove the moments, and with them the order and any gap."]}, "run_times": {"this_property": ["Our DFT code, r²SCAN single point with density of states (56 atoms, 36 k-points, 210-point k-mesh for the density of states, spin-polarised): 4.5 min on 16 vCPUs (AMD EPYC)."]}}